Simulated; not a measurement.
{"formula": "LiIn2AsO6", "space_group": "R3", "property": "band gap", "method": {"name": "HSE06, without phonons or spin–orbit coupling, but for the values that name the coupling", "program": "dft", "known_error": "In our tests on 31 oxides and halides of Zn, Cd, Ga, In, Ge, Sn or Sb, HSE06's gap was nearly always narrower than the measured one, by 0.55 eV on average."}, "notes": ["HSE06's band edges were sought on its k-mesh, at points where the ground state's bands lie at or near their edges, and where its own levels pointed to a narrower gap. So a place that symmetry doesn't fix is usually taken from those bands, and is only rough.", "Coordinates of k are in the reciprocal axes of the conventional cell."], "values": {"band_gap_eV": 3.74, "gap_type": "indirect", "valence_top_at": "near k = (0.22, −0.07, 0.27)", "conduction_bottom_at": "Γ", "least_direct_gap_eV": 3.78, "least_direct_gap_at": "Γ", "band_gap_with_spin_orbit_eV": 3.74}, "structure": {"cell": {"a": 5.23, "c": 14.025}, "sites": [["Li", "3a", 0, 0, 0], ["In", "3a", 0, 0, 0.2322], ["In", "3a", 0, 0, 0.7416], ["As", "3a", 0, 0, 0.5348], ["O", "9b", 0.0182, 0.7307, 0.6194], ["O", "9b", 0.0553, 0.3554, 0.1326]], "relaxed_in": "r²SCAN", "starting_structure": "a calculated one from the Alexandria database"}, "ground_state": {"method": "r²SCAN", "program": "dft", "energy_above_hull_meV_per_atom": 58, "band_gap_eV": 2.69, "magnetic_order": "none"}, "notes_on_the_results": {"notes": ["At their nearest, the two edges' k-points lie 0.30 Å⁻¹ apart.", "Spin–orbit coupling doesn't change the gap in r²SCAN on this structure, and so is taken not to change HSE06's."]}, "run_times": {"this_property": ["HSE06 single point with band energies (10 atoms, 98 k-points, bands at 3 k-points): 19 s on 16 vCPUs (Intel Xeon).", "r²SCAN+SOC single point with band energies (10 atoms, 98 k-points, with a search for the band edges over many further k-points): 15 s on 16 vCPUs (Intel Xeon).", "Together these used 9.1 vCPU-minutes.", "Of these, the runs added for a study of the band edges with spin–orbit coupling (methods run: r²SCAN+SOC) used 4.0 vCPU-minutes.", "A calculation may also rest on runs that weren't added for it."]}}